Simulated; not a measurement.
{"material": "amorphous C₅₂Si₂₄H₁₉O₅ at 2.405 g/cm³", "nominal_atomic_percent": {"C": 52.0, "H": 19.0, "O": 5.0, "Si": 24.0}, "how_its_cells_were_made": "Learned potentials (NEPs) cooled 6 melts of about 116 atoms (starting temperature 3800 to 4000 K) at 8.3 to 33 K/ps, at the stated density. Of several coolings of each, the amorphous one of lowest energy was annealed by the learned potential PET-MAD. The amorphous ones were 3 from NEP89 and 3 from the NEP fitted to PBEsol. VASP, in r²SCAN+rVV10 without spin, then relaxed each glass's atoms at 0 K. Springs hindered gas molecules from forming while it was hot, and O from bonding to C or H. The density is an input. So fast a quench leaves far more dangling bonds than a real film has, and the composition may really crystallise or unmix.", "cell": "Number 4 of 6. One cell's values scatter about the glass's.", "atoms_in_the_cell": {"C": 60, "H": 22, "O": 6, "Si": 28}, "structure": {"method": "A learned potential's quench, last relaxed in r²SCAN+rVV10 by our DFT code.", "cubic_cell_side_angstrom": 10.392, "positions_angstrom": {"C": [[5.92, 5.24, 1.75], [3.72, 6.13, 7.37], [3.08, 8.7, 4.55], [1.46, 4.55, 9.08], [3.59, 7.7, 3.49], [5.99, 4.73, 9.1], [5.61, 8.93, 1.5], [4.89, 2.99, 5.11], [6.5, 8.99, 7.7], [8.77, 3.64, 5.09], [1.97, 8.29, 5.49], [7.95, 10.31, 1.39], [3.35, 6.37, 3.31], [2.69, 9.54, 7.67], [3.82, 9.73, 6.77], [6.83, 6.48, 4.69], [1.92, 1.84, 8.33], [5.17, 10.07, 2.09], [1.48, 9.21, 6.69], [2.69, 1.37, 4.67], [1.52, 7.01, 5.7], [1.12, 1.6, 4.96], [3.02, 10.09, 0.48], [5.05, 8.53, 0.18], [9.06, 10.31, 6.41], [0.82, 2.23, 0.79], [7.65, 5.63, 6.8], [4.88, 0.36, 7.1], [3.79, 0.3, 1.76], [5.89, 2.35, 2.21], [7.51, 4.08, 4.85], [8.03, 7.27, 5.18], [8.46, 6.83, 6.38], [4.33, 7.12, 8.11], [9.46, 5.28, 8.33], [8.6, 4.64, 7.34], [6.8, 8.22, 2.02], [9.41, 4.06, 6.3], [0.43, 1.98, 3.6], [0.36, 4.81, 8.08], [7.96, 8.91, 1.93], [6.12, 10.04, 6.52], [5.54, 9.2, 5.32], [3.51, 8.66, 0.15], [7.63, 0.01, 10.27], [0.29, 4.09, 6.81], [7.5, 1.33, 4.19], [4.91, 0.71, 8.6], [8.83, 6.57, 8.79], [4.19, 5.95, 5.98], [6.88, 5.17, 5.6], [2.74, 2.69, 7.27], [9.25, 7.42, 7.55], [8.52, 3.34, 2.07], [5.76, 7.57, 7.59], [5.02, 4.02, 8.08], [6.81, 3.47, 9.7], [0.62, 4.95, 2.47], [4.08, 9.2, 5.55], [3.18, 3.46, 2.35]], "H": [[7.75, 1.06, 9.98], [3.12, 7.95, 0.89], [6.05, 5.85, 0.84], [4.24, 8.2, 2.79], [9.35, 5.19, 0.34], [8.94, 0.37, 1.54], [5.32, 5.1, 9.88], [1.48, 1.36, 0.84], [1.2, 1.17, 7.8], [5.89, 9.46, 4.32], [8.4, 8.13, 4.64], [0.5, 5.22, 3.52], [0.46, 1.08, 2.98], [9.17, 7.0, 9.73], [10.2, 1.9, 0.99], [1.39, 9.98, 2.95], [8.89, 8.49, 2.29], [1.26, 5.69, 1.99], [8.45, 9.88, 9.75], [1.44, 5.25, 9.91], [1.97, 9.98, 0.75], [5.3, 7.5, 10.32]], "O": [[8.52, 6.19, 2.51], [2.29, 4.13, 4.89], [4.15, 2.54, 10.33], [7.47, 2.03, 7.25], [1.46, 7.39, 8.77], [9.57, 2.51, 8.97]], "Si": [[9.0, 2.5, 3.61], [6.91, 3.59, 1.29], [4.2, 2.17, 1.56], [1.5, 3.09, 6.03], [6.04, 9.76, 9.4], [3.95, 1.71, 6.13], [8.14, 3.05, 8.39], [5.28, 2.48, 9.11], [0.37, 0.18, 6.06], [2.77, 10.32, 3.43], [6.9, 6.23, 8.37], [3.4, 3.02, 4.05], [3.06, 0.51, 9.07], [0.77, 2.82, 9.45], [6.38, 2.81, 3.98], [9.31, 4.92, 1.81], [1.28, 3.23, 2.29], [3.91, 5.28, 1.81], [5.51, 7.33, 5.7], [6.68, 0.72, 2.56], [5.24, 4.42, 6.2], [8.33, 8.96, 7.29], [2.69, 5.84, 4.91], [6.92, 6.44, 2.77], [7.55, 0.86, 6.01], [3.14, 4.43, 8.14], [0.71, 7.57, 7.3], [2.98, 8.06, 8.86]]}}, "density": {"method": "It's an input.", "g_per_cm3": 2.4}, "pressure": {"method": "The static pressure at that density, in r²SCAN+rVV10 by our DFT code.", "known_error": "It was within 1.5 GPa of VASP's in 19 films. It depends on the quench, and isn't a prediction of a deposited film's stress.", "gpa": 1.2}, "thermal_conductivity": {"method": "Calculated by the harmonic theory of Allen and Feldman, in r²SCAN+rVV10 without spin, by our plane-wave PAW DFT code. That relaxed the cell's atoms again at its volume, to 0.003 eV/Å, and found its force constants by perturbation theory, at 500 eV and the k-point (¼, ¼, ¼). They were interpolated to 4×4×4 wavevectors, with the long-ranged forces of the Born charges. A mode's diffusivity sums its couplings to the others by the heat flux, and we gave that sum's delta function a Gaussian's standard deviation of 2 meV, which is four spacings of the lower half of the modes. The modes have Bose–Einstein statistics, and the structure is frozen at every temperature. Anharmonicity, the long free paths of sound waves, any electrons' heat and a film's interfaces are left out.", "known_error": "It failed its check, and can read far too low. For 17 films of silicon nitride, silicon and carbon at room temperature, it gave a median 0.7 of the measured value, and 0.4 to 1.0 for eight in ten. It told them apart no better than one constant does. Hydrogenated silicon came out at a third of the measured value, and a bulk diamond-like carbon at under a tenth. Three carbon films read 0.8 to 1.5 at room temperature, and 0.4 to 0.9 at 100 K.", "cautions": ["Some of these results are doubtful; see the notes after them."], "at_300_k_w_per_m_k": 0.928, "along_x_y_and_z_at_300_k_w_per_m_k": [0.983, 0.982, 0.818], "by_temperature_w_per_m_k": {"100 K": 0.378, "150 K": 0.587, "200 K": 0.74, "250 K": 0.849, "300 K": 0.928, "400 K": 1.03, "500 K": 1.09, "600 K": 1.12}, "notes_on_the_results": {"cautions": ["In this cell, halving or doubling the Gaussian changes the value at 100 K by 17%."]}}, "dielectric_response": {"method": "Perturbation theory in r²SCAN+rVV10 by our DFT code, on a shifted 2×2×2 mesh, with the ions' part from the harmonic modes at Γ. One soft mode can dominate that part in a cell.", "known_error": "These weren't checked against measurements, and defect levels in a quenched cell's gap can inflate them. In 16 cells the electronic constant was a median 7% above that of a method in VASP, and the static one 11%.", "electronic_dielectric_constant": 5.95, "static_dielectric_constant": 8.23, "mean_born_charges_e": {"C": -1.0, "H": -0.04, "O": -2.33, "Si": 2.68}}, "run_times": ["r²SCAN+rVV10 relaxation, perturbation theory with a field and Allen–Feldman sums in our DFT code (116 atoms): 616 s on 16 vCPUs (AMD EPYC)."]}